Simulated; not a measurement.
{"formula": "TaW3", "space_group": "Immm", "property": "surface energy and work function", "of": {"face": "(0 1 1)", "terminations": ["W, with W at 1.00 Å and W at 1.99 Å beneath it as cut", "Ta, with W at 1.02 Å beneath it as cut"]}, "method": {"name": "r²SCAN on a slab", "program": "dft", "known_error": "In our r²SCAN tests, work functions were 0.2 eV too low on average and up to 0.7 (37 faces of 16 crystals), and five elements' mean surface energies within 21% of measurement; compounds' are untested."}, "notes": ["The surface stress is rough: in our test on one face of a metal, it went from 0.8 to 1.9 N/m with the mesh and the thickness.", "The cut breaks 37.1 Ta–W (2.77 to 3.17 Å) and 24.7 W–W (2.77 to 3.22 Å) bonds per nm², for the two new faces together.", "The slab's two sides differ, so its energy and stress are their means, and any pair of numbers is in the order of the terminations.", "The slab is bare and stoichiometric. A learned potential (PET-OMat) chose its cut and starting positions, from which r²SCAN relaxed it, with its middle held. A reconstruction may have been missed, and no other thickness was tried.", "The values leave out spin–orbit coupling."], "values": {"mean_surface_energy_J_per_m2": 3.86, "work_function_eV": [4.03, 3.8], "mean_tensile_surface_stress_averaged_over_directions_N_per_m": 3.7, "outer_atoms_move_out_from_slab_middle_A": [{"W": -0.2}, {"Ta": -0.13}]}, "structure": {"cell": {"a": 3.196, "b": 4.516, "c": 9.052}, "sites": [["Ta", "2a", 0, 0, 0], ["W", "2c", 0.5, 0.5, 0], ["W", "4j", 0.5, 0, 0.2535]], "relaxed_in": "r²SCAN", "starting_structure": "a calculated one from the Open Quantum Materials Database", "slab": {"atoms": 16, "thickness_A": 16.2, "surface_cell": {"a": 3.2, "b": 5.3, "gamma": 72.5}}}, "ground_state": {"method": "r²SCAN", "program": "dft", "energy_above_hull_meV_per_atom": 5, "magnetic_order": "none"}, "notes_on_the_results": {"notes": ["Another cut of this face gives 3.97 J/m², as the mean of its two sides."]}, "run_times": {"this_property": ["The learned potential PET-OMat, first guess at the structure, which DFT may not use (4 atoms): 8 s on 4 vCPUs (AMD EPYC).", "The learned potential PET-OMat, screening and relaxations of candidate slabs, 4 runs (at most 112 atoms): from 23 s (1 face) to 76 s (13 faces) on 16 vCPUs (AMD EPYC), summing to 2.8 min.", "r²SCAN relaxation in a fixed cell (12 atoms, 96 k-points, cell with vacuum, 5 steps): 53 s on 4 vCPUs (Intel Xeon Platinum 8375C).", "r²SCAN relaxation in a fixed cell (16 atoms, 84 k-points, cell with vacuum, 5 steps): 5 s on one H100 GPU.", "r²SCAN relaxation in a fixed cell, 3 runs (cell with vacuum): from 49 s (16 atoms, 84 k-points, 6 steps) to 70 s (40 atoms, 35 k-points, 6 steps) on 16 vCPUs (AMD EPYC), summing to 3.0 min.", "r²SCAN single point, 4 runs: from 23 s (12 atoms, 204 k-points, cell with vacuum) to 75 s (4 atoms, 3,060 k-points) on 4 vCPUs, summing to 2.9 min.", "r²SCAN single point (16 atoms, 187 k-points, cell with vacuum): 4 s on one H100 GPU.", "r²SCAN single point, 4 runs: from 39 s (8 atoms, 1,694 k-points) to 90 s (40 atoms, 77 k-points, cell with vacuum) on 16 vCPUs (AMD EPYC), summing to 3.8 min.", "Together these used 2.8 vCPU-hours and 9 s of an H100.", "These runs were for 5 cuts of its faces together."]}}